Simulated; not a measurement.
{"formula": "AgCu2SbSe4", "space_group": "I-42m", "property": "optical response and colour of a metal", "method": {"name": "r²SCAN", "program": "dft", "known_error": "In our tests on 21 metals, its reflectance near 633 nm missed the measured one by 4 percentage points in the median, but by 19 to 28 in copper, TiN and AuAl₂, and in an earlier test by 38 in VN."}, "notes": ["The spectrum is that of independent particles, without local fields or spin–orbit coupling. The free electrons' damping isn't calculated, but taken as 0.1 eV. The transitions between bands are smeared by 0.1 eV, and their lifetimes, which would smooth peaks and dips, are left out.", "A reflectance is a flat surface's at normal incidence, and the colour is that of its mirror reflection in daylight. They and ε are means over polarisations. The film is free-standing and has that mean ε, and the sunlight is AM1.5G. The sphere is far smaller than the wavelength, and a value for a range is a mean over photon energy. The dip is the lowest clear local minimum from 390 to 750 nm, and its place is only rough.", "r²SCAN puts the filled d bands of Cu too high, so any transitions from them begin too low, in a true metal by some tenths of an eV.", "The remaining notes are on the crystal's structure and ground state.", "r²SCAN puts Cu's and Ag's filled d levels too high, so such a compound's gap is typically 0.6 to 1.1 eV too narrow, and can close."], "caution": "Some of these results are doubtful; see the notes after them.", "structure": {"cell": {"a": 5.849, "c": 11.297}, "sites": [["Ag", "2a", 0, 0, 0], ["Cu", "4d", 0, 0.5, 0.25], ["Sb", "2b", 0, 0, 0.5], ["Se", "8i", 0.245, 0.245, 0.3594]], "relaxed_in": "r²SCAN", "starting_structure": "a calculated one from the Alexandria database"}, "values": {"unscreened_plasma_energy_of_free_electrons_eV": null, "polarisation_of_plasmon_and_onset": "none, as they are those of the mean ε", "lowest_plasmon_eV": null, "interband_onset_eV": null, "reflectance_percent": {"450 nm": 36, "550 nm": 31, "633 nm": 30, "650 nm": 29}, "permittivity_at_633_nm": {"ε1": 7.8, "ε2": 6.3}, "dip_in_reflectance": {"wavelength_nm": 400, "reflectance_percent": 30}, "interband_ε2": {"0.5 eV": 11, "0.75 eV": 22, "1 eV": 16, "1.25 eV": 7.8, "1.5 eV": 6.0, "2 eV": 6.0, "3 eV": 7.5, "5 eV": 5.9}, "colour_CIELAB": {"L*": 62, "a*": -1, "b*": -6, "C*": 6}, "sunlight_absorbed_by_an_opaque_piece_percent": 66, "daylight_through_a_10_nm_film_percent": 50, "width_of_hyperbolic_range_eV": 0.0, "absorption_of_a_small_sphere_in_water_um2_per_um3": {"400 to 700 nm": 12, "700 to 1350 nm": 7.6}, "mean_interband_ε2_from_800_to_2500_nm": 13}, "ground_state": {"method": "r²SCAN", "program": "dft", "energy_above_hull_meV_per_atom": 15, "magnetic_order": "none"}, "notes_on_the_results": {"notes": ["In this method it is a semimetal, whose few free carriers depend on how the Fermi level is smeared. Their plasma energy comes out about 0.4 eV, which is too rough to count as a value, and the plasmon gets none either.", "Up to 8 eV, the mean ε₂ of the transitions between bands has local peaks of 23 at 0.8 eV, 10 at 2.7 eV, 7.4 at 4.3 eV and 8.3 at 6.3 eV. It is already over 1 at 0.3 eV, the lowest energy that is looked at, so no onset is given.", "At 633 nm, depending on the polarisation, it reflects 27% across c and 35% along c, a contrast of 9 points by the unrounded values.", "Between 0.5 and 5 eV, a small sphere of it in water absorbs with its most prominent peak at 4.48 eV, where its cross-section for each volume is 42 μm² per μm³ and ε is 2.0 + 4.7i. The sphere's plasmon needs ε₁ near −3.5 and a small ε₂.", "From 7.17 eV to 7.78 eV, ε₁ is negative for one polarisation and positive for another, and that is the widest of several such stretches. But to count as hyperbolic it has to be larger in size than ε₂ in both, and no such range is 0.05 eV wide. Within that stretch it comes nearest at 7.32 eV, where ε is 0.59 + 5.3i across c and −0.87 + 5.8i along c."]}, "run_times": {"this_property": ["r²SCAN single point with independent-particle optics (8 atoms, 392 k-points, 55 empty bands): 29 min on 4 vCPUs (AMD EPYC)."]}}